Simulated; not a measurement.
{"formula": "BaMnSnSe4", "space_group": "Fdd2", "property": "altermagnetism and spin splitting", "method": {"name": "r²SCAN+rVV10", "program": "dft", "known_error": "Its classing of a given order agreed with a second analysis for all 137 antiferromagnets in our tests, and r²SCAN overstated the largest splitting by 40% in the one metal that we set against photoemission (Yang et al., arXiv:2405.12575)."}, "notes": ["These values belong to the calculated collinear order, which may well not be the real one, and another order would have others.", "In the calculated order, spins are parallel out to 6.07 Å, and opposed in all of the Mn1–Mn2 pairs at 6.30 Å and in all at 6.50 Å. An element's sites are numbered as they come in the structure. The real crystal's pattern can be another.", "The remaining notes are on the crystal's structure and ground state.", "Without a U, the gap in r²SCAN+rVV10 of a compound with moments on an open d shell can be several times too narrow.", "r²SCAN+rVV10 can choose the wrong magnetic order, or give one to a crystal that really has none."], "caution": "Some of these results are doubtful; see the notes after them.", "values": {"is_altermagnet": true, "largest_spin_moment_within_a_sphere_μB": 4.27, "wave_type": "d", "mean_splitting_in_the_top_1_eV_of_filled_states_eV": 0.008, "mean_splitting_in_the_bottom_1_eV_of_empty_states_eV": 0.01, "largest_splitting_in_those_filled_states_eV": 0.052, "is_clearly_below_other_sorts_of_order": false, "best_other_order_less_best_altermagnet_meV_per_magnetic_atom": 0.1}, "structure": {"cell": {"a": 22.345, "b": 22.747, "c": 13.416}, "sites": [["Ba", "8a", 0, 0, 0], ["Ba", "8a", 0, 0, 0.4985], ["Ba", "16b", 0.0009, 0.2479, 0.9989], ["Mn", "16b", 0.0732, 0.3743, 0.288], ["Mn", "16b", 0.1126, 0.3762, 0.7525], ["Sn", "16b", 0.0692, 0.1252, 0.2073], ["Sn", "16b", 0.1148, 0.1246, 0.7487], ["Se", "16b", 0.0301, 0.1236, 0.8723], ["Se", "16b", 0.033, 0.3756, 0.6219], ["Se", "16b", 0.0418, 0.3743, 0.1086], ["Se", "16b", 0.044, 0.1264, 0.3902], ["Se", "16b", 0.1234, 0.2108, 0.6283], ["Se", "16b", 0.1238, 0.0388, 0.1286], ["Se", "16b", 0.1244, 0.0401, 0.625], ["Se", "16b", 0.1243, 0.2105, 0.126]], "relaxed_in": "r²SCAN+rVV10", "starting_structure": "a measured one from the Crystallography Open Database"}, "ground_state": {"method": "r²SCAN+rVV10", "program": "dft", "energy_above_hull_meV_per_atom": 0, "magnetic_order": "antiferromagnetic"}, "notes_on_the_results": {"notes": ["It is an altermagnet, of d-wave type. No translation or inversion takes one spin's atoms to the other's, but a twofold rotation does. So the two spins' bands are split, with a sign that changes across two surfaces through Γ. Of the orders that were searched, the best that isn't an altermagnet lies within 0.5 meV per Mn of it, which is too close to rank. That compares the best order of each sort on the structure and k-points of the search's rougher runs, and so leaves out what each gains by relaxing. An order that alternates from cell to cell is no altermagnet. For each of the 4 distinct ways to double the cell, the one that is most like this order was also run, with no atom moved from this order's own relaxed structure. The lowest of those, which alternates across the (010) planes, lies within 0.5 meV per Mn of it, which is too close to rank. The energy that is given for the best other order counts the lowest of the doubled cells too.", "The splittings leave out spin–orbit coupling, and are between each band and the same band of the other spin at its k-point. A mean splitting is over a mesh of 251 k-points that is skewed to keep off the planes where symmetry allows no splitting. The largest splitting found in the top 1 eV of the filled states is 0.052 eV, between −0.07 and −0.01 eV from the valence top, at a point near k = (0.09, 0.58, 0.54). Bands are paired in order of energy, which understates a splitting where they cross. Here k is in the reciprocal axes of the conventional cell."]}, "run_times": {"this_property": ["r²SCAN+rVV10 single point with band energies (56 atoms, 3×3×3 k-mesh, bands at 125 k-points, spin-polarised): 17 min on 16 vCPUs (AMD EPYC).", "r²SCAN+rVV10 single point, 5 runs (spin-polarised): from 2.2 min (56 atoms, 24 k-points) to 4.6 min (112 atoms, 12 k-points) on 16 vCPUs (AMD EPYC), summing to 16 min.", "Together these used 8.8 vCPU-hours."]}}